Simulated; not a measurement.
{"formula": "TlBr2", "space_group": "I4_1/a", "property": "band gap", "method": {"name": "HSE06, without phonons or spin–orbit coupling, but for the values that name the coupling", "program": "dft", "known_error": "In our tests on 150 semiconductors to which it gave 1 to 4 eV, HSE06 missed the measured gap by 0.3 eV on average, and was up to about 1 eV too narrow in ionic ones."}, "notes": ["HSE06's band edges were sought on its k-mesh, at points where the ground state's bands lie at or near their edges, and where its own levels pointed to a narrower gap. So a place that symmetry doesn't fix is usually taken from those bands, and is only rough.", "The change that spin–orbit coupling makes to the gap is from HSE06 made self-consistent with it.", "Coordinates of k are in the reciprocal axes of the conventional cell."], "structure": {"origin_choice": 2, "cell": {"a": 7.253, "c": 16.054}, "sites": [["Tl", "4a", 0, 0.25, 0.125], ["Tl", "4b", 0, 0.25, 0.625], ["Br", "16f", 0.1685, 0.0004, 0.2869]], "relaxed_in": "r²SCAN+rVV10", "starting_structure": "a calculated one from the Alexandria database"}, "values": {"band_gap_eV": 2.38, "gap_type": "indirect", "valence_top_at": "near k = (0.18, 0.42, 0)", "conduction_bottom_at": "near k = (0.23, 0.38, 1)", "least_direct_gap_eV": 2.52, "least_direct_gap_at": "near k = (0.33, 0.31, 1)", "band_gap_with_spin_orbit_eV": 2.37, "least_direct_gap_with_spin_orbit_eV": 2.49}, "ground_state": {"method": "r²SCAN+rVV10", "program": "dft", "energy_above_hull_meV_per_atom": 5, "band_gap_eV": 1.77, "band_gap_with_spin_orbit_eV": 1.76, "magnetic_order": "none"}, "run_times": {"this_property": ["HSE06 single point with band energies, 2 runs (12 atoms): 16 s (9 k-points, bands at 3 k-points) and 28 s (32 k-points, bands at 5 k-points) on 16 vCPUs (Intel Xeon).", "HSE06+SOC single point with band energies (12 atoms, 9 k-points, bands at 3 k-points): 87 s on 16 vCPUs (Intel Xeon).", "Together these used 35 vCPU-minutes."]}}